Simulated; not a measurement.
{"formula": "CsYP2Se5S2", "space_group": "C2", "property": "refractive index and optical absorption", "method": {"name": "r²SCAN+rVV10 by independent particles, moved to HSE06's gap, without excitons, local fields, phonons or spin–orbit coupling", "program": "dft", "known_error": "In our tests on 54 crystals with direct gaps over 1.2 eV, it missed the refractive index measured below the gap by 3% on average, while Abbe numbers were about a quarter too high, and absorption near the edge was often only half the measured."}, "notes": ["Local fields, which are strong in a molecule or a molecular ion, would lower the index most along its bonds, and can halve the birefringence.", "The onsets share the error of HSE06's gap. In our tests on 150 semiconductors to which it gave 1 to 4 eV, HSE06 missed the measured gap by 0.3 eV on average, and was up to about 1 eV too narrow in ionic ones.", "The remaining notes are on the crystal's structure and ground state.", "The gap in r²SCAN+rVV10 is typically 20 to 30% too narrow, by our tests."], "caution": "The crystal's structure or ground state is in some doubt; see the notes after the results.", "structure": {"cell": {"a": 9.239, "b": 10.48, "c": 6.805, "beta": 97.09}, "sites": [["Cs", "2a", 0, 0, 0], ["Y", "2b", 0, 0.6429, 0.5], ["P", "4c", 0.1919, 0.2874, 0.6022], ["Se", "2b", 0, 0.1523, 0.5], ["Se", "4c", 0.1166, 0.4474, 0.7667], ["Se", "4c", 0.1752, 0.6652, 0.1855], ["S", "4c", 0.2035, 0.8242, 0.6348]], "relaxed_in": "r²SCAN+rVV10", "starting_structure": "a calculated one from the Open Quantum Materials Database"}, "values": {"refractive_index_at_long_wavelengths": 2.31, "electronic_permittivity": 5.35, "refractive_index_at_589_nm": 2.48, "refractive_index_at_589_nm_by_polarisation": {"at 10° from c": 2.38, "along b": 2.49, "nearly perpendicular to the bc plane": 2.58}, "birefringence_at_long_wavelengths": 0.11, "birefringence_at_589_nm": 0.193, "abbe_number": null, "onset_of_direct_absorption_at_1_per_μm_eV": 2.67, "onset_above_band_gap_eV": 0.31, "onset_of_direct_absorption_at_10_per_μm_eV": 3.07, "direct_absorption_at_589_nm_per_μm": 0, "efficiency_of_an_ideal_solar_cell_0.5_μm_thick_by_direct_absorption_percent": 9.5}, "ground_state": {"method": "r²SCAN+rVV10", "program": "dft", "energy_above_hull_meV_per_atom": 38, "magnetic_order": "none"}, "notes_on_the_results": {"notes": ["Every transition is moved up by 0.57 eV, which makes the least direct gap 2.36 eV, as in HSE06. That is also its band gap.", "The transition across r²SCAN+rVV10's least direct gap, at Γ, is weak: its Kane energy 2|p|²/m is 0.05 eV, as a mean over polarisations. The first transition at that point whose mean Kane energy is 1 eV or more lies 0.39 eV higher.", "Direct absorption that is under 1 per μm, but can still matter in a thick piece, begins at the least direct gap of 2.36 eV.", "Some polarisation reaches 1 per μm at 2.57 eV, and at 2.83 eV all of them do, a spread of 0.26 eV. The first polarisation lies nearly perpendicular to the bc plane and the last at 17° from c, 76° apart.", "Up to 9 eV, the mean ε₂, smoothed by 0.1 eV, has peaks of 5.6 at 5.0 eV and 7.1 at 7.3 eV.", "The mean index rises by 0.1987 from 656 to 486 nm, for an Abbe number of 7.5, which doesn't count, since the crystal absorbs at or near those wavelengths.", "Sunlight (AM1.5G) offers 8.1 mA/cm² above the band gap of 2.36 eV, of which a film 500 nm thick on a mirror, with no reflection at its front, absorbs 5.1. With only the radiative loss of a perfect absorber with that gap, a film's efficiency would be 9.5%.", "The remaining notes are on the crystal's structure and ground state.", "The crystal's relaxation moved far from the starting structure."]}, "run_times": {"this_property": ["HSE06 single point with band energies (11 atoms, 36 k-points, bands at 5 k-points): 15 s on 16 vCPUs (AMD EPYC).", "r²SCAN+rVV10 single point with independent-particle optics (11 atoms, 48 k-points, 24-point k-mesh for the optics, 124 bands, k·p interpolation between the k-points): 63 s on 4 vCPUs (Intel Xeon).", "r²SCAN+rVV10 single point with independent-particle optics (11 atoms, 48 k-points, 1 k-point for the optics, 27 empty bands): 57 s on 4 vCPUs (Intel Xeon).", "Together these used 12 vCPU-minutes."]}}